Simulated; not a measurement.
{"formula": "La2NiTe", "space_group": "R-3m", "property": "orbital make-up of the electronic states", "method": {"name": "r²SCAN+rVV10, with Löwdin's projections of the states", "program": "our DFT code", "known_error": "In our tests on 61 crystals, our DFT code and VASP agreed within 0.05 eV on a centre and 1 point on a share nine times in ten, but another choice of orbitals often changes a share by 10 to 60% of itself, and typically moves a centre by 0.1 eV, or by 0.3 for an early metal's d and 0.7 for a metal's p."}, "notes": ["Our DFT code projects the states on free atoms' orbitals, made orthogonal by Löwdin's method, and our own script averages over energy, so counts and shares are approximate.", "A shell's centre is the mean energy of the middle 80% of its filled states, over all its element's atoms, and its marks are the means around their 10% and 90% points. Its count includes its share of the bonds, so a formally empty shell has one too.", "Energies are from the Fermi level, and states are counted down to −12 eV, or −17 for La 5d, Te 5s and Te 5p. A shell may have gaps between its marks, so its centre is a mean and needn't be a level. Weight in a distant band can pull a mark far out, and the centre too.", "Densities of states are of both spins, and are converged to about 5%, except beside narrow peaks and in dips. Those at the Fermi level are averaged over about 0.1 eV, so beside a steep edge they take in its tail.", "The rest of the states lies in shells that aren't named, such as most elements' outer s, or in no orbital, as between the atoms. Most metals' empty p shells aren't projected on, so their neighbours' counts and shares take in part of that weight.", "The d shell of La is wide enough to take in part of the neighbours' states, so its weight in the filled states and at the Fermi level can be too high.", "The f shell of La is empty in the free atom, so its count is mixed in from other states, and its weight in the filled states and at the Fermi level depends much on the projection.", "These states are calculated without spin–orbit coupling, which would split Te 5p."], "structure": {"cell": {"a": 4.203, "c": 23.076}, "sites": [["La", "6c", 0, 0, 0.2632], ["Ni", "3a", 0, 0, 0], ["Te", "3b", 0, 0, 0.5]], "relaxed_in": "r²SCAN+rVV10", "starting_structure": "a calculated one from the Alexandria database"}, "values": {"filled_shells": {"La 5d": {"electrons_per_atom": 2.1, "centre_eV": -2.15, "lower_mark_eV": -4.9, "upper_mark_eV": -0.3}, "La 4f": {"electrons_per_atom": 0.2, "centre_eV": -1.68, "lower_mark_eV": -3.0, "upper_mark_eV": -0.2}, "Ni 3d": {"electrons_per_atom": 8.9, "centre_eV": -1.95, "lower_mark_eV": -2.4, "upper_mark_eV": -1.7}, "Te 5s": {"electrons_per_atom": 1.6, "centre_eV": -11.4, "lower_mark_eV": -11.6, "upper_mark_eV": -10.9}, "Te 5p": {"electrons_per_atom": 4.4, "centre_eV": -3.1, "lower_mark_eV": -4.1, "upper_mark_eV": -1.8}}, "states_at_the_fermi_level_per_eV_per_atom": 0.38, "mean_states_per_eV_per_atom_in_ranges_from_the_fermi_level": {"−1.5 to 0 eV": 0.34, "−0.3 to 0 eV": 0.71, "0 to 0.3 eV": 0.59, "0 to 1.5 eV": 0.89}, "shares_at_the_fermi_level_percent": {"La 5d": 64, "La 4f": 7, "Ni 3d": 5, "Te 5p": 5, "Te 5s": 1, "the rest": 20}, "states_at_the_fermi_level_per_eV_per_atom_of_its_element": {"La 5d": 0.48, "La 4f": 0.051, "Ni 3d": 0.072, "Te 5s": 0.009, "Te 5p": 0.068}}, "ground_state": {"method": "r²SCAN+rVV10", "program": "our DFT code", "energy_above_hull_meV_per_atom": 105, "magnetic_order": "none"}, "notes_on_the_results": {"notes": ["Within 1.5 eV of the Fermi level the density of states, per eV and atom and averaged over about 0.1 eV, is highest (1.64) at +0.75 eV. It stays above half of that from +0.23 to +0.93 eV. Within 1.5 eV of the Fermi level it is lowest (0.018) at −1.30 eV."]}, "run_times": {"this_property": ["Our DFT code, r²SCAN+rVV10 single point with density of states (4 atoms, 10×10×10 k-mesh, 18×18×18 k-mesh for the density of states): 13 s on 16 vCPUs (AMD EPYC)."]}}